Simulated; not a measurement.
{"formula": "RbCdVBr6", "space_group": "C2", "property": "effective masses", "method": {"name": "r²SCAN+U+rVV10 without spin–orbit coupling or phonons, as the bare bands' conductivity masses, averaged over each edge's carriers at 300 K", "program": "The DFT code and BoltzTraP2 26.3.1"}, "notes": ["A carrier's mass is the harmonic mean over directions.", "The distance to the next band is the least at one k-point, among the states within 0.1 eV of the edge.", "The masses are averaged over magnetic domains.", "The moments are held in their order, which a real crystal may have lost at 300 K. Another order, even of nearly the same energy, can halve or double a heavy mass.", "Values are capped at 50 mₑ. A heavier mass is only rough, and the interpolation's noise can make it far too light.", "These masses can depend strongly on the U, and with the same U two codes differed by a quarter in one of our tests. Real carriers in such a crystal may hop as small polarons, which are left out.", "The remaining notes are on the crystal's structure and ground state.", "The crystal's structure is within 0.1 Å of space group P312.", "In our tests on five chlorides and bromides, the gap in r²SCAN with a U was up to 1.5 eV too narrow.", "r²SCAN+U+rVV10 can choose the wrong magnetic order, or give one to a crystal that really has none.", "With a U, an order of the d orbitals can distort a crystal far more than it really does."], "caution": "Some of these results are doubtful; see the notes after them.", "values": {"electron_mass_mₑ": 24, "electron_masses_by_direction_mₑ": {"along b": 15, "at 16° from the normal to the bc plane": 21, "at 16° from c": "over 50"}, "electron_density_of_states_mass_mₑ": 9.2, "effective_density_of_conduction_states_at_300_K_per_cm3": 7e+20, "distance_to_the_next_conduction_band_of_its_spin_eV": 1.2, "hole_mass_mₑ": 17, "hole_masses_by_direction_mₑ": {"along b": 8.8, "at 5° from a": 23, "at 5° from the normal to the ab plane": "over 50"}, "hole_density_of_states_mass_mₑ": 10, "effective_density_of_valence_states_at_300_K_per_cm3": 8.3e+20, "distance_to_the_next_valence_band_of_its_spin_eV": 0.03}, "structure": {"cell": {"a": 6.904, "b": 11.981, "c": 7.375, "beta": 90.44}, "sites": [["Rb", "2a", 0, 0, 0], ["Cd", "2b", 0, 0.3331, 0.5], ["V", "2b", 0, 0.6675, 0.5], ["Br", "4c", 0.1232, 0.5106, 0.7084], ["Br", "4c", 0.1677, 0.8081, 0.706], ["Br", "4c", 0.1999, 0.178, 0.7031]], "relaxed_in": "r²SCAN+U+rVV10 (U = 1 eV on V)", "starting_structure": "a calculated one from the Alexandria database"}, "ground_state": {"method": "r²SCAN+U+rVV10", "program": "dft", "energy_above_hull_meV_per_atom": 48, "magnetic_order": "antiferromagnetic"}, "notes_on_the_results": {"notes": ["Electrons: 14.6 mₑ along b, 20.8 at 16° from the normal to the bc plane and 100 at 16° from c, with a harmonic mean of 23.7. Their density-of-states mass, with all bands and valleys, is 9.18 mₑ. At the edge's own wavevector, the next band of its spin lies 1.20 eV higher. Among the states within 0.1 eV of the edge, that vertical distance is no smaller.", "Holes: 8.75 mₑ along b, 22.7 at 5° from a and 52 at 5° from the normal to the ab plane, with a harmonic mean of 16.9. Their density-of-states mass, with all bands and valleys, is 10.3 mₑ. At the edge's own wavevector, the next band of its spin lies 0.11 eV lower. Among the states within 0.1 eV of the edge, that vertical distance falls to about 0.03 eV.", "The gap of these bands, 1.50 eV, is well under HSE06's, 2.75, but HSE06 can overstate the gaps of such compounds, so either may be the nearer.", "The magnetic cell is twice as large as the crystal's primitive cell. That folds the bands, so the next band can be the same one, brought from another wavevector.", "The remaining notes are on the crystal's structure and ground state.", "The crystal's relaxation began in space group P312 with 9 atoms in the primitive cell, and didn't keep that symmetry."], "on_the_method": {"known_error": "We have no test on magnets or on bands as narrow as its electrons' and holes', whose masses depend strongly on the functional and the U, and whose real carriers often hop as small polarons."}}, "run_times": {"this_property": ["r²SCAN+U+rVV10 single point with band energies, 4 runs (18 atoms, 72 k-points, spin-polarised): from 64 s (bands at 246 k-points) to 3.3 min (bands at 320 k-points) on 16 vCPUs, summing to 7.5 min.", "BoltzTraP2, band interpolation and Boltzmann transport (18 atoms, 14 bands, 272 irreducible k-points): 5 s on 4 vCPUs (AMD EPYC).", "Together these used 2.0 vCPU-hours."]}}